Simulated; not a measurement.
{"formula": "MgBeSe2", "space_group": "I-42d", "property": "point defect", "of": {"defect": "Be on Mg's site"}, "method": {"name": "HSE06 supercell at one k-point, with the atoms held where r²SCAN left them after a search in PBEsol, and corrected for its size", "program": "VASP 6.6.1, with our DFT code for the band gap and the permittivities, and pydefect 0.10.1 for the correction", "known_error": "This sort of defect wasn't checked systematically, but donors' levels deeper than 0.1 eV were 0.3 eV from measured ones on average, and anion vacancies' 0.5 eV; it binds localised holes less deeply than our study in r²SCAN, by up to 2 eV in the widest gaps."}, "notes": ["Charges from +2 to −2 were calculated, in a supercell of 48 atoms whose images lie 10.4 Å apart. There, at one mean-value k-point, away from Γ, VASP relaxed 17 defect structures with PBEsol, and then, with r²SCAN, the best at each charge that the defect held. A relaxation stops, often at its first step in the second functional, once it is predicted to gain under 4 meV more in the first or 8 meV in the second, and that gain is counted. One that runs out of steps may have up to 50 meV left. The size correction (after Kumagai and Oba) uses a static permittivity of 7.5 to 7.7 by axis.", "An electron that might trap itself beside it wasn't sought. Only the nearest neighbours are listed, so longer bonds may be left out.", "The remaining notes are on the crystal's structure and ground state.", "The gap in r²SCAN is typically 20 to 30% too narrow, by our tests."], "caution": "Some of these results are doubtful; see the notes after them.", "structure": {"cell": {"a": 5.644, "c": 10.715}, "sites": [["Mg", "4a", 0, 0, 0], ["Be", "4b", 0, 0, 0.5], ["Se", "8d", 0.2962, 0.25, 0.125]], "relaxed_in": "r²SCAN", "starting_structure": "a calculated one from the Alexandria database"}, "values": {"host_band_gap_eV": 3.65, "stable_charges": [0], "transition_levels": []}, "ground_state": {"method": "r²SCAN", "program": "our DFT code", "energy_above_hull_meV_per_atom": 44, "magnetic_order": "none"}, "notes_on_the_results": {"notes": ["VASP then ran HSE06 on three of the defect's structures and on the perfect cell, with the atoms held. Those are the states that were stable in r²SCAN or might become so, and the hybrid hasn't tested any other charge. The valence-band top is the perfect cell's highest level, moved by r²SCAN's step from its k-point to the true top, and the gap of 3.6 eV is HSE06's by our DFT code.", "The defect is neutral at every Fermi level, with no level found in the gap. No positive state was found to be stable in the gap (though the crossing (+1/0) lies only 0.34 eV inside the valence band). No negative state was found to be stable in the gap (though the crossing (0/−2) lies only 0.10 eV inside the conduction band).", "Counting from the valence-band top, the study from r²SCAN's energies, in the same gap, has (+1/0) at 0.05 eV. That study's energy at a charge of +1 isn't plain r²SCAN's, whose self-interaction tends to spread a carrier. The trapped hole's energy is taken from its orbital, as calculated in the same structure without that carrier.", "At a charge of 0, it has 4 Se at 2.33 Å, where Mg had 4 Se at 2.57 Å.", "HSE06 often makes so wide a gap too narrow, by a few tenths of an eV or, in the widest, by over 2 eV, so levels may lie further from one edge or both than is given, and one just inside the true gap may be missed."]}, "run_times": {"this_property": ["Our DFT code, r²SCAN single point (8 atoms, 75 k-points): 3 s on 4 vCPUs (Intel Xeon 6975P-C).", "Our DFT code, HSE06 single point with band energies (8 atoms, 32 k-points, bands at 1 k-point): 23 s on 16 vCPUs (AMD EPYC).", "Our DFT code, r²SCAN single point with band energies (8 atoms, 5×5×5 k-mesh, bands at 4 k-points): 10 s on 4 vCPUs (AMD EPYC).", "Our DFT code, r²SCAN DFPT Γ-point phonons, permittivity and Born charges with their ground state (8 atoms, 75 k-points, further k-points of its own for the field's response): 20 s on 16 vCPUs (AMD EPYC).", "pydefect, finite-size charge corrections, 21 runs: 2 to 5 s each on 4 vCPUs (AMD EPYC), summing to 60 s.", "Its runs, timed or not, include those on the perfect crystal, and the semilocal search for the defect's structures."]}}